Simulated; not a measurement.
{"formula": "TiCu", "space_group": "P4mm", "property": "orbital make-up of the electronic states", "method": {"name": "r²SCAN, with Löwdin's projections of the states", "program": "our DFT code", "known_error": "In our tests on 61 crystals, our DFT code and VASP agreed within 0.05 eV on a centre and 1 point on a share nine times in ten, but another choice of orbitals often changes a share by 10 to 60% of itself, and typically moves a centre by 0.1 eV, or by 0.3 for an early metal's d and 0.7 for a metal's p."}, "notes": ["Our DFT code projects the states on free atoms' orbitals, made orthogonal by Löwdin's method, and our own script averages over energy, so counts and shares are approximate.", "A shell's centre is the mean energy of the middle 80% of its filled states, over all its element's atoms, and its marks are the means around their 10% and 90% points. Its count includes its share of the bonds, so a formally empty shell has one too.", "Energies are from the Fermi level, and states are counted down to −12 eV, or −17 for Ti 3d. A shell may have gaps between its marks, so its centre is a mean and needn't be a level. Weight in a distant band can pull a mark far out, and the centre too.", "Densities of states are of both spins, and are converged to about 5%, except beside narrow peaks and in dips. Those at the Fermi level are averaged over about 0.1 eV, so beside a steep edge they take in its tail.", "The rest of the states lies in shells that aren't named, such as most elements' outer s, or in no orbital, as between the atoms. Most metals' empty p shells aren't projected on, so their neighbours' counts and shares take in part of that weight.", "The remaining notes are on the crystal's structure and ground state.", "r²SCAN can give a metal moments that are too large, or that the real one lacks, and can choose the wrong order."], "caution": "The crystal's structure or ground state is in some doubt; see the notes after the results.", "structure": {"cell": {"a": 3.061, "c": 9.108}, "sites": [["Ti", "1a", 0, 0, 0], ["Ti", "1a", 0, 0, 0.3452], ["Ti", "1b", 0.5, 0.5, 0.539], ["Cu", "1a", 0, 0, 0.7014], ["Cu", "1b", 0.5, 0.5, 0.17], ["Cu", "1b", 0.5, 0.5, 0.8409]], "relaxed_in": "r²SCAN", "starting_structure": "a calculated one from the Alexandria database"}, "values": {"filled_shells": {"Ti 3d": {"electrons_per_atom": 3.0, "centre_eV": -1.53, "lower_mark_eV": -4.1, "upper_mark_eV": -0.3}, "Cu 3d": {"electrons_per_atom": 9.7, "centre_eV": -3.51, "lower_mark_eV": -4.5, "upper_mark_eV": -2.5}}, "states_at_the_fermi_level_per_eV_per_atom": 0.62, "mean_states_per_eV_per_atom_in_ranges_from_the_fermi_level": {"−1.5 to 0 eV": 0.86, "−0.3 to 0 eV": 0.67, "0 to 0.3 eV": 0.66, "0 to 1.5 eV": 1.01}, "shares_at_the_fermi_level_percent": {"Ti 3d": 68, "Cu 3d": 7, "the rest": 26}, "states_at_the_fermi_level_per_eV_per_atom_of_its_element": {"Ti 3d": 0.83, "Cu 3d": 0.081}}, "ground_state": {"method": "r²SCAN", "program": "our DFT code", "energy_above_hull_meV_per_atom": 40, "magnetic_order": "antiferromagnetic", "kind_of_order_is_decided_in_this_method": false}, "notes_on_the_results": {"notes": ["Within 1.5 eV of the Fermi level the density of states, per eV and atom and averaged over about 0.1 eV, is highest (1.73) at +1.05 eV. Within 1.5 eV of the Fermi level it is lowest (0.52) at +0.40 eV.", "The remaining notes are on the crystal's structure and ground state.", "The crystal lies 40 meV per atom above another structure of this formula, a measured one (COD 1524654) in space group P4/nmm.", "The magnetic order is undecided, since the lowest states are too close to rank with confidence."]}, "run_times": {"this_property": ["Our DFT code, r²SCAN single point with density of states (12 atoms, 432 k-points, 1,764-point k-mesh for the density of states, spin-polarised): 2.4 min on 16 vCPUs (Intel Xeon)."]}}